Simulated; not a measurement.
{"formula": "Hf6FeIn2", "space_group": "P-62m", "property": "altermagnetism and spin splitting", "method": {"name": "r²SCAN", "program": "dft", "known_error": "Its classing of a given order agreed with a second analysis for all 137 antiferromagnets in our tests, so it is as sure as the calculated order and structure."}, "notes": ["The values leave out spin–orbit coupling.", "The remaining notes are on the crystal's structure and ground state.", "r²SCAN puts the magnetic metals Cr, Fe and Co too low in energy beside many of their compounds, so one that has been made can seem unstable, most of all where that element is among its competing phases.", "r²SCAN can give a metal moments that are too large, or that the real one lacks, and can choose the wrong order."], "values": {"is_altermagnet": false, "largest_spin_moment_within_a_sphere_μB": 1.37}, "structure": {"cell": {"a": 8.038, "c": 3.354}, "sites": [["Hf", "3f", 0.3794, 0, 0], ["Hf", "3g", 0.7569, 0, 0.5], ["Fe", "1a", 0, 0, 0], ["In", "2d", "1/3", "2/3", 0.5]], "relaxed_in": "r²SCAN", "starting_structure": "a calculated one from the Alexandria database"}, "ground_state": {"method": "r²SCAN", "program": "dft", "energy_above_hull_meV_per_atom": 16, "magnetic_order": "antiferromagnetic"}, "notes_on_the_results": {"notes": ["In the calculated order, spins are parallel out to 6.71 Å, and opposed in 2/3 of the Fe–Fe pairs at 8.04 Å and in 2/3 at 8.71 Å. The real crystal's pattern can be another.", "It isn't an altermagnet, since a translation takes one spin's atoms to the other's, which makes the two spins' bands the same at every k-point. None of the orders that were searched is one."]}}